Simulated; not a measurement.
{"formula": "(NH4)3Al2(PO4)3", "space_group": "C2/c", "property": "band gap under pressure", "method": {"name": "r²SCAN, from cells of slightly less and more volume with the shape and atoms relaxed, at 0 K", "program": "dft", "known_error": "In our tests of r²SCAN on nine mostly stiff crystals without moments, the gap's dE/d ln V was on average 1.0 eV from the measured one and its dE/dP 7 meV per GPa, though a soft crystal's error per GPa can be many times that."}, "notes": ["The remaining notes are on the crystal's structure and ground state.", "The gap in r²SCAN is typically 20 to 30% too narrow, by our tests."], "caution": "Some of these results are doubtful; see the notes after them.", "values": {"gap_slope_with_pressure_meV_per_GPa": 81.6, "gap_slope_with_log_volume_eV": -5.73, "least_direct_gap_slope_with_log_volume_eV": -5.73, "hydrostatic_bulk_modulus_GPa": 70.2}, "structure": {"cell": {"a": 13.254, "b": 10.135, "c": 8.917, "beta": 110.62}, "sites": [["N", "4e", 0, 0.1087, 0.25], ["N", "8f", 0.1112, 0.2023, 0.9584], ["H", "8f", 0.0321, 0.1704, 0.9328], ["H", "8f", 0.0414, 0.0453, 0.1985], ["H", "8f", 0.0533, 0.1666, 0.3343], ["H", "8f", 0.1116, 0.2566, 0.8609], ["H", "8f", 0.1372, 0.2626, 0.0571], ["H", "8f", 0.1606, 0.1206, 0.9746], ["Al", "8f", 0.1668, 0.4234, 0.5799], ["P", "4e", 0, 0.5069, 0.25], ["P", "8f", 0.2079, 0.1214, 0.658], ["O", "8f", 0.0562, 0.4156, 0.3934], ["O", "8f", 0.0784, 0.402, 0.7069], ["O", "8f", 0.0921, 0.0921, 0.6417], ["O", "8f", 0.2122, 0.4208, 0.1758], ["O", "8f", 0.2298, 0.2701, 0.6531], ["O", "8f", 0.2326, 0.0478, 0.5243]], "relaxed_in": "r²SCAN", "starting_structure": "a measured one from the Crystallography Open Database"}, "ground_state": {"method": "r²SCAN", "program": "dft", "energy_above_hull_meV_per_atom": 0, "band_gap_eV": 5.65, "magnetic_order": "none"}, "notes_on_the_results": {"notes": ["With 2% less and more volume (steps of 0.02 in ln V), and the shape and atoms relaxed, the pressure changes by +1.47 and −1.34 GPa, which is a bulk modulus of 70.2 GPa. Each 1% of volume changes a by 0.48%, b by 0.38% and c by 0.16%, and the angles too.", "The r²SCAN gap changes by +116 meV when squeezed and by −114 meV when stretched, so dE/d ln V is −5.73 eV and dE/dP is 81.6 meV per GPa.", "The gap stays direct, so the least direct gap has nearly the same slope.", "Its elastic constants didn't settle whether the structure is mechanically stable, and these results are for it with its symmetry kept."]}, "run_times": {"this_property": ["r²SCAN relaxation in a fixed cell, 9 runs (64 atoms, 75 k-points): from 21 s (1 step) to 53 s (6 steps) on 16 vCPUs (AMD EPYC), summing to 5.7 min.", "r²SCAN single point with band energies, 3 runs (64 atoms, 18 k-points, bands at 40 k-points): 15 to 20 s each on 16 vCPUs (AMD EPYC), summing to 53 s.", "Together these used 1.8 vCPU-hours."]}}